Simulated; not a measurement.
{"formula": "LaRh4O8", "space_group": "R-3m", "property": "core-level shift in X-ray photoemission", "of": {"line": "Rh 3d", "reference": "rhodium, in space group 225"}, "method": {"name": "r²SCAN without spin–orbit coupling, with a core electron lifted to the Fermi level on one atom in a supercell of 52 atoms, and the valence electrons relaxed (ΔSCF). Our own script subtracts the reference crystal's result", "program": "VASP 6.6.1", "known_error": "Our only tests on magnets were ten lines of Fe, Co, Ni, NiO, Co₃Sn₂S₂, CuBi₂O₄ and VN (to which r²SCAN gives moments), of which divalent Cu's lay 1.5 eV below the measured one, and the others from 0.7 below to 0.4 above, while in ionic oxides without moments most lines were about 1 eV too high."}, "notes": ["The sites of Rh are numbered as the structure lists them, and a value without a site is the mean over its atoms.", "A positive shift is a higher binding energy than the reference's. The initial-state part is from the level's depth in the ground state, and the screening part is positive where the hole is screened less well than in the reference. Satellites, vibrations and surfaces are left out.", "The level's depth is from the crystal's own cell, and the screening part from two runs of the supercell with the same settings, with the hole and without. There the hole's atom is a species of its own, and the others may have softer PAW files.", "The reference was calculated at its measured structure.", "The remaining notes are on the crystal's structure and ground state.", "Without a U, r²SCAN can turn an insulating oxide or halide with moments into a metal.", "r²SCAN can give a metal moments that are too large, or that the real one lacks, and can choose the wrong order."], "caution": "Some of these results are doubtful; see the notes after them.", "structure": {"cell": {"a": 6.156, "c": 16.311}, "sites": [["La", "3a", 0, 0, 0], ["Rh", "3b", 0, 0, 0.5], ["Rh", "9d", 0.5, 0, 0.5], ["O", "6c", 0, 0, 0.2228], ["O", "18h", 0.1664, 0.8336, 0.5626]], "relaxed_in": "r²SCAN", "starting_structure": "a calculated one from the Alexandria database"}, "values": {"binding_energy_from_the_fermi_level_eV": 308.12, "binding_energy_shift_eV": 0.92, "initial_state_part_eV": 0.15, "screening_part_eV": 0.76, "binding_energy_from_the_fermi_level_by_site_eV": {"Rh1": 308.27, "Rh2": 308.07}, "binding_energy_shift_by_site_eV": {"Rh1": 1.07, "Rh2": 0.87}, "initial_state_part_by_site_eV": {"Rh1": 0.03, "Rh2": 0.19}, "screening_part_by_site_eV": {"Rh1": 1.03, "Rh2": 0.67}, "counted_from": "the Fermi level", "reference_counted_from": "the Fermi level"}, "ground_state": {"method": "r²SCAN", "program": "our DFT code", "energy_above_hull_meV_per_atom": 60, "magnetic_order": "ferromagnetic", "kind_of_order_is_decided_in_this_method": false}, "notes_on_the_results": {"notes": ["The spins were started in the crystal's ferromagnetic order. The reference, rhodium, is calculated with no moments allowed, so any shift includes what the moments themselves do.", "A magnetic oxide or halide that has no gap here may be a false metal, whose orbitals can rearrange throughout the supercell once the hole lowers the symmetry, and so make the hole too cheap. A cell of 13 atoms gives the same cost within 0.1 eV, which shows no sign of such a rearrangement. It doesn't tell whether the real crystal has a gap.", "The remaining notes are on the crystal's structure and ground state.", "The magnetic order is undecided, since a rougher run with opposed spins, which are slight within the atomic spheres, ended near or below parallel spins and wasn't followed up.", "The ground state's Fermi level lies about 0.3 eV below a gap of about 1.5 eV, with 1 hole between them for every 13 atoms."]}, "run_times": {"this_property": ["VASP, r²SCAN ground state with its core levels, 2 runs: 19 s (1 atom, 25×25×25 k-mesh) and 7.1 min (13 atoms, 8×8×8 k-mesh, spin-polarised) on 16 vCPUs (AMD EPYC).", "VASP, r²SCAN ΔSCF core-level binding energy from a ground state and a core-hole run, 5 runs: from 5.5 min (13 atoms, 5×5×5 k-mesh, spin-polarised) to 43 min (52 atoms, 32 k-points, spin-polarised) on 16 vCPUs (AMD EPYC), summing to 1.7 h.", "Together these used 29 vCPU-hours.", "Its runs, timed or not, include those on its reference."]}}